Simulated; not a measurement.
{"formula": "Ag2AuZn8", "space_group": "C2/m", "property": "plasma frequency and Fermi velocity", "method": {"name": "r²SCAN", "program": "The DFT code and BoltzTraP2 26.3.1", "known_error": "In our tests on 28 metals, its plasma frequencies missed the measured ones by 13% in the median and were mostly too high, most of all in the magnets Fe and FeSn, at 1.7 and 2.6 times the measured."}, "notes": ["BoltzTraP2 interpolated the bands from 2370 irreducible k-points. The sums over the Fermi surface are at 300 K, without spin–orbit coupling. The plasma frequency is Drude's, unscreened. All electrons are taken to have one mean free path λ, which isn't calculated. Correlations that make electrons heavier are left out."], "structure": {"cell": {"a": 6.466, "b": 12.181, "c": 4.906, "beta": 113.35}, "sites": [["Ag", "4g", 0, 0.3023, 0], ["Au", "2c", 0, 0, 0.5], ["Zn", "4h", 0, 0.2192, 0.5], ["Zn", "4i", 0.4349, 0, 0.7271], ["Zn", "8j", 0.2146, 0.1134, 0.2239]], "relaxed_in": "r²SCAN", "starting_structure": "a calculated one from the Alexandria database"}, "values": {"plasma_frequency_eV": 6.22, "rms_fermi_velocity_1e5_m_per_s": 9.73, "resistivity_times_mean_free_path_1e-16_ohm_m2": 13.2, "lowest_plasma_frequency_eV": 5.3, "highest_plasma_frequency_eV": 6.67, "resistivity_times_mean_free_path_along_best_axis_1e-16_ohm_m2": 11.7, "resistivity_times_mean_free_path_along_worst_axis_1e-16_ohm_m2": 16.7}, "ground_state": {"method": "r²SCAN", "program": "dft", "energy_above_hull_meV_per_atom": 102, "magnetic_order": "none"}, "notes_on_the_results": {"notes": ["The plasma frequency is 6.67 eV along b, 6.61 at 9° from the normal to the bc plane and 5.30 at 9° from c, with a root mean square of 6.22. On their own k-mesh, these sums have 0.25 states per eV and atom at the Fermi level.", "The resistivity times λ is 11.7 × 10⁻¹⁶ Ω m² along b, 12.1 at 10° from the normal to the bc plane and 16.7 at 10° from c, with a harmonic mean of 13.2."]}, "run_times": {"this_property": ["r²SCAN single point with band energies, 8 runs (11 atoms, 288 k-points): from 8 s (bands at 132 k-points) to 54 s (bands at 1,185 k-points) on 16 vCPUs, summing to 3.6 min.", "BoltzTraP2, band interpolation and Boltzmann transport, 4 runs (11 atoms): from 8 s (5 bands, 132 irreducible k-points) to 32 s (6 bands, 2,370 irreducible k-points) on 4 vCPUs (AMD EPYC), summing to 66 s.", "Together these used 62 vCPU-minutes."]}}